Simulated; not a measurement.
{"formula": "Lu6Ge4O17", "space_group": "P2/c", "property": "barrier to an ion's migration", "of": {"ion": "Lu", "charge": 3, "mechanism": "vacancy", "path": "the easiest"}, "method": {"name": "HSE06 in a supercell, on paths from nudged elastic bands in the learned potential PET-MAD", "program": "The DFT code, with UPET 0.3.1 and ASE 3.30 for the paths", "known_error": "In our tests on 21 barriers of charged defects in insulators, nearly all of them vacancies, HSE06 missed the measured one by 0.16 eV on average and was too low in 17, where r²SCAN missed by 0.13 eV; none of those had a charge of over 2, for which supercells err more."}, "notes": ["The barrier is the least energy, above the lowest form of one isolated vacancy, at which the hops that were found join into an endless path. The energy to make the vacancy, its binding to other defects, and zero-point motion are left out.", "The potential's own figures and the size corrections come from structures that the learned potential PET-MAD relaxed and DFT didn't. The potential was trained on r²SCAN, and has no notion of charge.", "Each energy has its own size correction, for the strain between the defect and its periodic copies, which the potential finds in a cell of 324 atoms. By a sum over point charges, the charge's interaction with its copies makes the barrier too high by about 0.6 eV divided by the static permittivity, which wasn't calculated.", "HSE06 samples the supercell's whole zone with one special k-point.", "The limiting hop is that of DFT's path, and needn't be the one that sets the potential's own barrier.", "An element's sites are numbered in the order in which the structure lists them.", "The search follows a limited number of forms and hops, and can miss a lower path.", "Fixed settings of the search for hops, unless a run says otherwise: BFGS relaxes the defect's forms to 0.015 eV/Å or for 150 steps, whichever comes first. Each hop is first relaxed halfway along, in up to 5 of the roomiest ways past the atoms in between. Only hops that may bear on a barrier, and a few more, get a band, by one of those ways. Another way gets one only if its middle lies below that band's top, so a lower way can be missed. A band starts with 5 to 9 images between its ends, and has springs of 1 eV/Å² and the improved tangent. FIRE moves it to 0.3 eV/Å or for 25 steps, and then, with its top image climbing and looser limits for the others, to 0.04 eV/Å or for 80 steps. A band that passes a resting place is split there. A top image that hasn't settled is then moved on its own, by BFGS. A hop is given up if its ends relax to other places, if over 0.12 eV/Å is left on its top image, or if an atom jumps over 2.2 Å between images. In a larger cell BFGS relaxes each form and saddle to 0.01 eV/Å or for 110 steps, with a saddle kept from moving along its unstable mode, or along its band if none is found. It counts as lost there if its fastest atom's distance to one of its 4 nearest neighbours changes by over 0.3 Å. Any band still running 120 minutes into the search is stopped, and so is any relaxation at 180 minutes.", "Fixed settings of the denser bands in PET-MAD: up to 12 hops that still have no saddle, and may decide the easiest path or the barrier that was asked for, get such bands from two starts, and keep the lower. Those have 7 to 35 images between their ends, whatever number the run has set, and springs of 5 eV/Å². FIRE moves them whole for up to 250 steps, and only then do their top images climb, by BFGS. They are given up 220 minutes into the search, and in this potential the search's other two limits on time are 180 minutes longer than usual.", "Fixed settings of DFT's correction of a hop: it takes up to 10 quasi-Newton steps, which start from the potential's force constants and move no atom over 0.2 Å. They end once the next is predicted to change the energy by under 0.02 eV, or 0.06 after the last that is allowed, and that change is added. A saddle whose first forces reach 0.15 eV/Å (rms) is also tested by a step off it, if any step is left. HSE06 takes its own such steps after the semilocal functional's, from that one's geometry and force constants wherever it has settled the cell.", "The remaining notes are on the crystal's structure and ground state.", "The gap in r²SCAN is typically 20 to 30% too narrow, by our tests."], "values": {"barrier_eV": 1.73, "path_crosses_the_crystal": "along [201]", "hops_calculated_in_DFT": [{"between": "Lu3 and Lu1", "length_Å": 4.8, "saddle_above_the_lowest_form_eV": 1.54}, {"between": "Lu3 and Lu2", "length_Å": 3.48, "saddle_above_the_lowest_form_eV": 1.72}, {"between": "Lu1 and Lu1", "length_Å": 3.47, "direction": "in the ac plane", "saddle_above_the_lowest_form_eV": 1.72}, {"between": "Lu3 and Lu3", "length_Å": 3.73, "saddle_above_the_lowest_form_eV": 1.73}, {"between": "Lu3 and Lu2", "length_Å": 3.4, "saddle_above_the_lowest_form_eV": 1.86}], "neighbours_of_the_moving_ion": {"at_the_limiting_saddle": "4 O at 2.02 to 2.36 Å", "nearest_other_atom_there": "O at 2.42 Å", "nearest_O_there_had_they_not_moved": "1.60 to 2.68 Å", "nearest_O_when_it_is_on_its_lattice_site": "6 at 2.16 to 2.38 Å"}, "size_correction_in_the_barrier_eV": -0.03, "by_the_learned_potential_alone": {"barrier_eV": 1.78, "energies_along_the_limiting_hop_without_size_correction_eV": [0.05, 0.51, 1.75, 1.55, 1.72, 1.43, 0.55, 0.23, 0.08], "limiting_hop_bows_by_Å": 1.0}}, "structure": {"cell": {"a": 10.89, "b": 6.868, "c": 10.528, "beta": 111.58}, "sites": [["Lu", "4g", 0.073, 0.1617, 0.4266], ["Lu", "4g", 0.3304, 0.4053, 0.6946], ["Lu", "4g", 0.4515, 0.2533, 0.0256], ["Ge", "4g", 0.117, 0.3613, 0.8967], ["Ge", "4g", 0.2764, 0.0761, 0.229], ["O", "2e", 0, 0.5296, 0.25], ["O", "4g", 0.0549, 0.1558, 0.9488], ["O", "4g", 0.1286, 0.1426, 0.2482], ["O", "4g", 0.1461, 0.4477, 0.5128], ["O", "4g", 0.2573, 0.1122, 0.6119], ["O", "4g", 0.2597, 0.3239, 0.8623], ["O", "4g", 0.344, 0.2764, 0.1722], ["O", "4g", 0.4005, 0.0222, 0.3872], ["O", "4g", 0.4855, 0.4229, 0.6126]], "relaxed_in": "r²SCAN", "starting_structure": "a measured one from the Crystallography Open Database"}, "ground_state": {"method": "r²SCAN", "program": "dft", "energy_above_hull_meV_per_atom": 14, "magnetic_order": "none"}, "notes_on_the_results": {"notes": ["The supercell has 108 atoms and repeats every 12.0 Å, with the crystal's lattice held. The vacancy is made by removing Lu³⁺, against a uniform background charge, so no polaron goes with it. A real vacancy may take a lower charge than that. The lattice is r²SCAN's, and HSE06's own could give another barrier. The potential has no notion of charge, so its own energies may be those of another charge.", "As the potential relaxes it, without DFT, the vacancy is lowest at Lu3. It is 0.42 eV higher at Lu2 and 0.43 eV higher at Lu1.", "The potential, which knows no charge, moves atoms of another element by over 0.7 Å, so DFT also started the charged vacancy without that move. From both starts DFT left those atoms in the same places, to within 0.6 Å, though these needn't be where the potential put them.", "In the potential, and before any correction for the cell's size, the limiting hop has a resting place on the way, 0.20 eV below the saddle.", "For comparison, r²SCAN by the DFT code puts the limiting saddle 1.72 eV above the same form of the vacancy, with the same correction for the cell's size, where HSE06 has 1.73.", "On the vacancy as r²SCAN had relaxed it, HSE06 found forces of 0.13 eV/Å (rms), and took 1 step, which moved atoms by up to 0.05 Å. On the saddle as r²SCAN had relaxed it, HSE06 found forces of 0.14 eV/Å (rms), and took 1 step, which moved atoms by up to 0.04 Å.", "Of 14 candidate hops, the potential has a finished band for 13. With no correction for the cell's size, it has the limiting hop's top at 1.75 eV. The lowest hops that this calculation left to the potential are one from Lu3 to Lu2, of 4.02 Å, with its top at 2.11 eV; one from Lu2 to Lu2, of 3.44 Å in the ac plane, at 2.36 eV; one from Lu2 to Lu1, of 3.58 Å along ⟨111⟩, at 2.53 eV. Those with no finished band include one from Lu3 to Lu3, of 4.45 Å in the ac plane, whose roughly relaxed middle lies at 4.13 eV.", "HSE06's barrier was sought only for the easiest path. In the semilocal functional, the easiest path takes 1.75 eV, and joining hops into one network in all three directions takes 1.88 eV, by a calculation that rests partly on structures which only the potential relaxed.", "In the supercell the potential has 1.96 eV for the saddle that limits its own easiest path, and on the same structures, with no atom moved, a second potential, PET-OMat, has 1.98 eV."]}, "run_times": {"this_property": ["HSE06 single point, 15 runs: from 20 s (54 atoms, 2 k-points) to 2.6 min (107 atoms, 1 k-point, charged cell) on 16 vCPUs (AMD EPYC), summing to 29 min.", "r²SCAN single point, 22 runs: from 12 s (54 atoms, 2 k-points) to 50 s (107 atoms, 1 k-point, charged cell) on 4 vCPUs, summing to 16 min.", "The learned potential PET-MAD, relaxations and nudged elastic bands for a vacancy's hops, then single points of the smaller cell in PET-OMat (107 atoms, at least 13 paths, minima and saddles relaxed again with 323 atoms): 39 min on 16 vCPUs (AMD EPYC).", "The learned potential PET-MAD, finite-difference Hessian to precondition DFT's steps, 7 runs (107 atoms): 89 s to 2.2 min each on 4 vCPUs, summing to 13 min.", "Together these used 20 vCPU-hours."]}}